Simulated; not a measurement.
{"formula": "SnTe", "space_group": "Fm-3m", "property": "the band gap in the modified Becke–Johnson potential, a semilocal stand-in for a hybrid", "method": {"name": "the mBJ potential, starting from the crystal as relaxed in r²SCAN+rVV10", "program": "VASP 6.6.1", "run_in": "mBJ", "in_general": "Tran and Blaha's potential (2009) is made for gaps. It is self-consistent on the ground state's structure and magnetic order, without spin–orbit coupling. In our tests against measured gaps, it erred by 0.2 eV without bias for 29 common s–p semiconductors, where r²SCAN was 0.55 too low. mBJ averaged 0.7 too low for wide-gap insulators, 0.4 for empty d shells and 1.3 for copper(I). Open d shells can be far off. VASP gives the potential and its levels, and our own scripts find the band edges.", "caveats": ["The authors of mBJ fitted its two parameters to the measured band gaps of 23 solids, and this crystal may have been among them."]}, "values": {"band_gap_in_mBJ_in_eV": 0.2, "excess_of_the_least_direct_gap_over_the_band_gap_in_mBJ_in_eV": 0}, "structure": {"cell": {"a": 6.33}, "sites": [["Sn", "4a", 0, 0, 0], ["Te", "4b", 0.5, 0.5, 0.5]], "relaxed_in": "r²SCAN+rVV10", "starting_structure": "a measured one from the Crystallography Open Database"}, "notes_on_the_results": {"notes": ["Band gap in mBJ, by VASP, on the structure that r²SCAN+rVV10 gave: 0.20 eV, direct, at L.", "The potential's strength c, which follows from the cell's mean of |∇ρ|/ρ, is 1.18. Becke and Johnson's own potential has c = 1.", "Band gap in r²SCAN+rVV10 itself, by our DFT code in the ground state: none, or under 0.05 eV, as the valence and conduction bands touch or nearly do. Both edges are at L. The bands cross or nearly do, for instance at L."]}, "run_times": {"this_calculation": ["VASP, mBJ ground state and band-edge search (2 atoms, 7×7×7 k-mesh): 33 s on 16 vCPUs (AMD EPYC)."]}}